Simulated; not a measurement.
{"formula": "Pd3PtAs2", "space_group": "Cmc2_1", "property": "electric field gradients and quadrupole couplings", "method": {"name": "r²SCAN", "program": "dft", "known_error": "In our tests on 74 crystals, 83 quadrupole couplings of various elements lay typically 10% from the measured ones, and within 25% four times in five, though small ones can be far off."}, "notes": ["The gradients are for atoms at rest. Vzz is the tensor's principal value of largest size. A coupling is the size of eQVzz/h, for the isotope's tabulated quadrupole moment Q (Stone, IAEA, INDC(NDS)-0833, 2021). A site's number counts its element's sites in the structure's order.", "Spin–orbit coupling is left out, which can move the gradients at and beside Pt. In our tests it moved some heavy elements' by next to nothing, and Bi's in Bi₂Se₃ by over half."], "values": {"sites": {"Pd1": {"Vzz_1e21_V_per_m2": null}, "Pd2": {"Vzz_1e21_V_per_m2": null}, "Pd3": {"Vzz_1e21_V_per_m2": null}, "Pt": {"Vzz_1e21_V_per_m2": null}, "As1": {"Vzz_1e21_V_per_m2": -5.58, "asymmetry": 0.66, "Vzz_axis": "at 46° to its shortest bond (to Pt)", "isotope": "75As", "quadrupole_coupling_size_MHz": 42.0, "highest_NQR_line_MHz": 22.4}, "As2": {"Vzz_1e21_V_per_m2": -7.22, "asymmetry": 0.1, "Vzz_axis": "at 37° to its shortest bond (to Pd)", "isotope": "75As", "quadrupole_coupling_size_MHz": 54.3, "highest_NQR_line_MHz": 27.2}}}, "structure": {"cell": {"a": 3.551, "b": 16.859, "c": 6.386}, "sites": [["Pd", "4a", 0, 0.0415, 0], ["Pd", "4a", 0, 0.1609, 0.3682], ["Pd", "4a", 0, 0.4181, 0.159], ["Pt", "4a", 0, 0.319, 0.5218], ["As", "4a", 0, 0.1982, 0.7562], ["As", "4a", 0, 0.4412, 0.7806]], "relaxed_in": "r²SCAN", "starting_structure": "a calculated one, made by putting other elements into a structure from the Materials Project or the Crystallography Open Database and relaxing it with the learned potential PET-OMat"}, "ground_state": {"method": "r²SCAN", "program": "dft", "energy_above_hull_meV_per_atom": 37, "magnetic_order": "none"}, "notes_on_the_results": {"notes": ["In 10²¹ V/m², Vzz comes out as +4.05 (asymmetry 0.61) at Pd1, +2.71 (asymmetry 0.65) at Pd2, +1.75 (asymmetry 0.02) at Pd3 and −9.45 (asymmetry 0.34) at Pt. That isn't given as a value, since it's what is left of large parts that cancel, on which our codes have disagreed.", "By Löwdin's projections, As1's p orbital along the axis of Vzz holds 1.20 electrons, and the two across it 1.14 each on average; As2's p orbital along the axis of Vzz holds 1.22 electrons, and the two across it 1.14 each on average. These counts move charge from anions to cations, so they compare only between sites with like neighbours, and to about 0.03 electron. In our tests an imbalance of under 0.2 electron followed the gradient poorly."]}, "run_times": {"this_property": ["r²SCAN single point with electric field gradients (12 atoms, 960 k-points): 52 s on 16 vCPUs (Intel Xeon).", "r²SCAN single point with electric field gradients (12 atoms, 450 k-points): 64 s on 4 vCPUs (Intel Xeon).", "r²SCAN single point (12 atoms, 450 k-points): 70 s on 4 vCPUs (Intel Xeon).", "Together these used 23 vCPU-minutes."]}}